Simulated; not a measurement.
{"formula": "Sc2RuAl", "space_group": "Fm-3m", "property": "relaxed structure and formation energy", "method": {"name": "r²SCAN", "program": "dft", "known_error": "On alloys and other crystals with few anions or none in our tests, it missed measured formation enthalpies by 0.05 eV per atom and volumes by 1.5% on average. Its competing phases and elements may have used any of our builds. Put on one zero, their energies agreed within 0.13 meV per atom in nine of ten, but about one magnetic run in fifty ended in another state."}, "notes": ["A learned potential took the relaxation's first steps, and DFT finished it. No distortion of lower symmetry was looked for, except any that an order of spins or orbitals brings, so the crystal may be unstable against one.", "The hull is built from a list of measured and predicted phases of these elements, in the same method. Most of those were relaxed by a learned potential and then loosely by DFT, which in a few left the potential's cell as it was.", "In our tests the cohesive energies of 22 transition metals missed by 0.4 eV per atom on average, and a compound carries its elements' errors in proportion.", "The states at the Fermi level are averaged over about 0.1 eV.", "The formation energy is relative to hcp Sc (ferromagnetic in r²SCAN, unlike the real metal; the moments lower that metal by about 40 meV per Sc atom), hcp Ru and fcc Al.", "The relaxed crystal is itself among the listed phases, one from the Materials Project."], "values": {"formation_energy_eV_per_atom": -0.558, "energy_above_hull_meV_per_atom": 64, "cohesive_energy_eV_per_atom": 5.04, "band_gap_eV": 0.0, "states_at_fermi_level_per_eV_per_atom": 0.54, "unenhanced_sommerfeld_coefficient_mJ_per_K2_per_mol_of_atoms": 1.26, "density_g_per_cm3": 5.11, "volume_Å3_per_atom": 17.7, "magnetic_order": "none", "dimensions_of_bonding": 3, "is_polar": false, "nearest_neighbours_Å": {"Sc–Al": 2.84, "Sc–Ru": 2.84}, "neighbours": {"Sc": "4 Al at 2.84 Å, 4 Ru at 2.84 Å and 6 Sc at 3.28 Å", "Ru": "8 Sc at 2.84 Å and 6 Al at 3.28 Å", "Al": "8 Sc at 2.84 Å and 6 Ru at 3.28 Å"}, "lowest_mixture_of_other_formulas": [{"formula": "Sc3RuAl2", "space_group": "P4/mmm", "share_of_atoms": 0.429, "formation_energy_eV_per_atom": -0.59, "structure_is_from": "Alexandria"}, {"formula": "Sc3Ru2", "space_group": "I4/mmm", "share_of_atoms": 0.357, "formation_energy_eV_per_atom": -0.564, "structure_is_by_analogy": true}, {"formula": "Sc2RuAl3", "space_group": "P6_3/mmc", "share_of_atoms": 0.214, "formation_energy_eV_per_atom": -0.698, "structure_is_from": "the Materials Project"}], "energy_above_that_mixture_meV_per_atom": 46}, "structure": {"cell": {"a": 6.567}, "sites": [["Sc", "8c", 0.25, 0.25, 0.25], ["Ru", "4a", 0, 0, 0], ["Al", "4b", 0.5, 0.5, 0.5]], "relaxed_in": "r²SCAN", "before_relaxation": {"source": "a calculated one from the Open Quantum Materials Database", "space_group": "Fm-3m", "cell": {"a": 6.586}, "sites": [["Sc", "8c", 0.25, 0.25, 0.25], ["Ru", "4a", 0, 0, 0], ["Al", "4b", 0.5, 0.5, 0.5]]}}, "notes_on_the_results": {"notes": ["The crystal lies 64 meV per atom above another structure of this formula, one built by analogy with a form of Sc₂RuIn, in space group P4/mmm. That structure has a formation energy of −0.622 eV per atom and 17.9 Å³ per atom, and is listed with 4 atoms in its primitive cell. On its own mesh of k-points, that structure's gap is zero in r²SCAN.", "No lower state came from starting with parallel or opposed spins. The first, coarse run had moments, which died in the relaxation."]}, "run_times": {"relaxation_and_ground_state": ["The learned potential PET-MAD, first guess at the structure, which DFT may not use (4 atoms): 12 s on 4 vCPUs (AMD EPYC).", "r²SCAN single point, 8 runs: from 3 s (4 atoms, 432 k-points, light settings) to 14 s (8 atoms, 256 k-points, spin-polarised, light settings) on 4 vCPUs (Intel Xeon), summing to 57 s.", "r²SCAN relaxation, 3 runs (4 atoms): from 9 s to 10 s (both of those: 8×8×8 k-mesh, spin-polarised, 4 steps) on 4 vCPUs (Intel Xeon), summing to 28 s.", "r²SCAN single point with band energies (4 atoms, 9×9×9 k-mesh, bands at 108 k-points): 6 s on 4 vCPUs (Intel Xeon).", "Together these used 6.9 vCPU-minutes."]}}